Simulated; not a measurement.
{"formula": "Cr3AlB4", "space_group": "Pmmm", "property": "surface energy and work function", "of": {"face": "(0 0 1)", "termination": "half a plane of Al, with Cr at 1.62 Å beneath it as cut"}, "method": {"name": "r²SCAN on a slab", "program": "dft"}, "notes": ["Those differ slightly, which adds to the error of any difference between the runs, and can by itself fail a check.", "The cut leaves half of one plane on each side, and a face that ends in a whole plane can have very different values.", "The cut breaks 46.1 Cr–Al (2.64 Å) and 11.5 Al–B (2.23 Å) bonds per nm², for the two new faces together.", "The slab is bare and stoichiometric. A learned potential (PET-OMat) chose its cut and starting positions, from which r²SCAN relaxed it.", "The remaining notes are on the crystal's structure and ground state.", "r²SCAN can give a metal moments that are too large, or that the real one lacks, and can choose the wrong order."], "caution": "Some of these results are doubtful; see the notes after them.", "values": {"surface_energy_J_per_m2": null, "work_function_eV": null}, "structure": {"cell": {"a": 2.971, "b": 2.923, "c": 8.041}, "sites": [["Cr", "1a", 0, 0, 0], ["Cr", "2r", 0, 0.5, 0.2988], ["Al", "1d", 0.5, 0, 0.5], ["B", "2s", 0.5, 0, 0.2226], ["B", "2t", 0.5, 0.5, 0.1075]], "relaxed_in": "r²SCAN", "starting_structure": "a measured one from the Crystallography Open Database", "slab": {"atoms": 64, "thickness_A": 16.1, "surface_cell": {"a": 2.97, "b": 11.69, "gamma": 90.0}}}, "ground_state": {"method": "r²SCAN", "program": "dft", "energy_above_hull_meV_per_atom": 0, "magnetic_order": "antiferromagnetic", "kind_of_order_is_decided_in_this_method": false}, "notes_on_the_results": {"notes": ["The slab, or the cell that it's set against, may not have kept the crystal's state of spins and orbitals. So its figures are unreliable, and none is given as a value.", "The remaining notes are on the crystal's structure and ground state.", "The magnetic order is undecided, since the lowest states are too close to rank with confidence.", "In its magnetic order, a distortion shifts atoms by up to 0.02 Å, which is averaged out in the structure that is given."], "on_the_method": {"known_error": "None applies, since it gives no value."}}, "run_times": {"this_property": ["The learned potential PET-OMat, first guess at the structure, which DFT may not use (16 atoms): 9 s on 4 vCPUs (AMD EPYC).", "The learned potential PET-OMat, screening and relaxations of candidate slabs, 3 runs (at most 96 atoms): from 58 s (1 face) to 4.3 min (12 faces) on 16 vCPUs, summing to 6.4 min.", "r²SCAN relaxation in a fixed cell, 3 runs (spin-polarised, cell with vacuum): from 91 s to 96 s (both of those: 64 atoms, 39 k-points, 5 steps) on 16 vCPUs (AMD EPYC), summing to 4.7 min.", "r²SCAN single point, 8 runs (spin-polarised): from 40 s (16 atoms, 1,710 k-points) to 4.3 min (64 atoms, 95 k-points, cell with vacuum) on 16 vCPUs, summing to 17 min.", "r²SCAN relaxation in a fixed cell, with its SCF unconverged (64 atoms, 52 k-points, spin-polarised, cell with vacuum): 35 min on 16 vCPUs (AMD EPYC).", "r²SCAN relaxation in a fixed cell (64 atoms, 52 k-points, spin-polarised, cell with vacuum, 7 steps): 73 min on 32 vCPUs (AMD EPYC).", "r²SCAN relaxation in a fixed cell (64 atoms, 49 k-points, spin-polarised, cell with vacuum, 7 steps): 68 min on 16 vCPUs (AMD EPYC).", "r²SCAN single point (64 atoms, 76 k-points, spin-polarised, cell with vacuum): 24 min on 16 vCPUs (AMD EPYC).", "Together these used 80 vCPU-hours.", "These runs were for 5 cuts of its faces together."]}}